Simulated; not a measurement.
{"material": "amorphous B₀.₇Dy₀.₃O₁.₅ on Si", "family": "amorphous insulators on silicon, germanium and other cubic channels", "design": {"channel": "Si", "host": "B", "guest": "Dy", "share": 0.3, "nitrogen": 0}, "what": "one periodic stack of amorphous B₀.₇Dy₀.₃O₁.₅ and Si(001), with two interfaces", "formula": "Dy15B35O91Si88", "method": "A stack is periodic, with two abrupt interfaces on Si(001), and has no native oxide, interlayer, hydrogen or fixed charge. The insulator has just enough extra anions to take the electrons of the faces' cut bonds. The insulator was melted and quenched between the faces by the learned potential PET-MAD, with every mass set to 25 u, under restraints that keep the channel whole, its back bonds free of anions, the anions apart and the film unpolarised. Then r²SCAN relaxed it for up to about eight steps at one k-point, with the channel's inner planes held, and lined up the two sides by the potentials at their atoms. The insulator's edges are medians over 6 cells of the glass alone, which PET-MAD quenched and r²SCAN relaxed. They are from PBE0 with 1/ε∞ of exact exchange, in one snapshot of PET-MAD's zero-point and 300 K vibrations. The channel's edges are HSE06's at r²SCAN's lattice, with the valence edge raised as spin–orbit coupling raises r²SCAN's. The code is our DFT code, but for the channel's lattice and spin–orbit shift and the glass's ε∞, which are VASP's.", "check_against_measurements": {"summary": "This method failed its check, against internal photoemission from one group on 12 channels and photoemission from seven groups on silicon. Between channels, a change in the insulator's conduction edge over the channel's valence edge was 0.68 eV off (root mean square), where 0.5 was allowed and predicting no change gives 0.70. A change of insulator was 0.69 eV off for electrons, against 0.64, and 0.87 for holes, against 0.92. Without silica, both were about twice as far off as predicting no change. Against internal photoemission, the conduction edges of insulators other than silica lay 0.5 eV too low on silicon, on average, and 0.5 eV too high on germanium. Barriers for holes were 0.7 eV too high on average, and Al₂O₃'s and HfO₂'s on silicon 0.9 to 2.3 eV too high. Nine of the alloy channels weren't compared, SiGe among them. The channel's gap, which the barrier for electrons subtracts, is unchecked, as are the density, the permittivity and the bonds.", "properties": {}}, "known_limit": "Where our DFT code holds a lanthanide's 4f shell in the core, it uses pslibrary's PAW files with an added f projector. That projector was set by agreement with VASP, so a repeat in VASP isn't wholly independent.", "caveats": ["The potential feels no long-range field, and it sets where the ions near the interface end up, and so the interface's dipole. Melting eight pairs again in r²SCAN moved their mean barriers by up to 0.7 eV, and the standard errors leave that out.", "A stack has a gap if r²SCAN gives it over 0.3 eV at its one k-point. The others are averaged in, and the mean is unsound if they are the majority.", "The learned potential treated Dy as Y. DFT has Dy with its 4f shell in the core, so the edges leave out any 4f levels.", "By our own rule, a cell is partly crystallised if its cations' strongest Bragg peak is over half a perfect crystal's. Glassy ones have 0.15 to 0.4 of it, and some lie between.", "The hybrid's gaps of these glasses can miss those of real films by about 2 eV either way. Silica's is 9.9 eV against a measured 8.9 (Afanas'ev and Stesmans, 2000)."], "this_stack": {"electron_barrier_ev": 2.382, "hole_barrier_ev": 4.574, "r2scan_gap_at_one_k_point_ev": 0.759}, "mean_of_all_stacks": {"electron_barrier_ev": 2.708, "hole_barrier_ev": 4.253, "percent_with_a_gap": 100.0}, "partly_crystallised": false, "strongest_bragg_peak_of_the_cations": 0.145, "mean_atom_of_the_channel_faces": {"bonds_to_insulator_anions": 2.062, "bonds_to_insulator_cations": 0.0, "bonds_along_the_face": 0.0, "share_with_under_four_bonds": 0.0}, "largest_force_left_ev_angstrom": 0.189, "quench_ps": 13.8, "structure_from_learned_potential": {"lattice_angstrom": [[10.88, 0.0, 0.0], [0.0, 10.88, 0.0], [0.0, 0.0, 32.311]], "sites_fractional": [["Si", 0.9772, 0.9612, 0.422], ["Si", 0.2882, 0.2797, 0.4148], ["Si", 0.0236, 0.5112, 0.4286], ["Si", 0.2294, 0.7205, 0.4277], ["Si", 0.5339, 0.021, 0.4215], ["Si", 0.7417, 0.2237, 0.4251], ["Si", 0.5097, 0.4152, 0.44], ["Si", 0.7641, 0.7724, 0.4174], ["Si", 0.1223, 0.3746, 0.3815], ["Si", 0.3871, 0.1244, 0.3773], ["Si", 0.1276, 0.8625, 0.3809], ["Si", 0.3662, 0.634, 0.3793], ["Si", 0.6323, 0.3638, 0.3819], ["Si", 0.8818, 0.1191, 0.3823], ["Si", 0.6283, 0.8811, 0.3762], ["Si", 0.8803, 0.6199, 0.3833], ["Si", 0.0001, 0.2482, 0.3388], ["Si", 0.2498, 0.9982, 0.3384], ["Si", 0.9991, 0.7453, 0.3375], ["Si", 0.2486, 0.5016, 0.3379], ["Si", 0.5046, 0.2528, 0.3357], ["Si", 0.7549, 0.0051, 0.3361], ["Si", 0.4986, 0.7512, 0.3378], ["Si", 0.751, 0.4997, 0.3398], ["Si", 0.125, 0.125, 0.2946], ["Si", 0.375, 0.375, 0.2946], ["Si", 0.125, 0.625, 0.2946], ["Si", 0.375, 0.875, 0.2946], ["Si", 0.625, 0.125, 0.2946], ["Si", 0.875, 0.375, 0.2946], ["Si", 0.625, 0.625, 0.2946], ["Si", 0.875, 0.875, 0.2946], ["Si", 0.0, 0.0, 0.2525], ["Si", 0.25, 0.25, 0.2525], ["Si", 0.0, 0.5, 0.2525], ["Si", 0.25, 0.75, 0.2525], ["Si", 0.5, 0.0, 0.2525], ["Si", 0.75, 0.25, 0.2525], ["Si", 0.5, 0.5, 0.2525], ["Si", 0.75, 0.75, 0.2525], ["Si", 0.125, 0.375, 0.2104], ["Si", 0.375, 0.125, 0.2104], ["Si", 0.125, 0.875, 0.2104], ["Si", 0.375, 0.625, 0.2104], ["Si", 0.625, 0.375, 0.2104], ["Si", 0.875, 0.125, 0.2104], ["Si", 0.625, 0.875, 0.2104], ["Si", 0.875, 0.625, 0.2104], ["Si", 0.0, 0.25, 0.1684], ["Si", 0.25, 0.0, 0.1684], ["Si", 0.0, 0.75, 0.1684], ["Si", 0.25, 0.5, 0.1684], ["Si", 0.5, 0.25, 0.1684], ["Si", 0.75, 0.0, 0.1684], ["Si", 0.5, 0.75, 0.1684], ["Si", 0.75, 0.5, 0.1684], ["Si", 0.125, 0.125, 0.1263], ["Si", 0.375, 0.375, 0.1263], ["Si", 0.125, 0.625, 0.1263], ["Si", 0.375, 0.875, 0.1263], ["Si", 0.625, 0.125, 0.1263], ["Si", 0.875, 0.375, 0.1263], ["Si", 0.625, 0.625, 0.1263], ["Si", 0.875, 0.875, 0.1263], ["Si", 0.0057, 0.9957, 0.0846], ["Si", 0.2525, 0.2471, 0.0835], ["Si", 0.9968, 0.5029, 0.0862], ["Si", 0.2572, 0.746, 0.0841], ["Si", 0.496, 0.0036, 0.0853], ["Si", 0.7469, 0.2538, 0.0842], ["Si", 0.5015, 0.4993, 0.0822], ["Si", 0.7523, 0.7477, 0.0843], ["Si", 0.1294, 0.3846, 0.0468], ["Si", 0.3716, 0.1191, 0.0392], ["Si", 0.1323, 0.8696, 0.0423], ["Si", 0.388, 0.6315, 0.0393], ["Si", 0.6231, 0.3747, 0.0382], ["Si", 0.8813, 0.1277, 0.0462], ["Si", 0.627, 0.8796, 0.047], ["Si", 0.8747, 0.6216, 0.0416], ["Si", 0.9917, 0.2726, 0.0068], ["Si", 0.2798, 0.9621, 0.996], ["Si", 0.0206, 0.7261, 0.0014], ["Si", 0.2332, 0.5254, 0.0038], ["Si", 0.5217, 0.22, 0.9989], ["Si", 0.7351, 0.0203, 0.007], ["Si", 0.5079, 0.7757, 0.9986], ["Si", 0.7791, 0.4723, 0.9988], ["O", 0.772, 0.8641, 0.7464], ["B", 0.574, 0.4443, 0.7178], ["O", 0.6173, 0.0058, 0.7664], ["O", 0.3216, 0.3384, 0.5209], ["Dy", 0.017, 0.7523, 0.8208], ["O", 0.2578, 0.1177, 0.8134], ["B", 0.619, 0.0566, 0.8863], ["B", 0.2099, 0.5551, 0.7776], ["B", 0.3603, 0.4156, 0.552], ["O", 0.4485, 0.2162, 0.7895], ["O", 0.0512, 0.3298, 0.8786], ["O", 0.1535, 0.6574, 0.7882], ["O", 0.6748, 0.7195, 0.4543], ["O", 0.2577, 0.7888, 0.4707], ["B", 0.4328, 0.164, 0.9199], ["Dy", 0.0836, 0.3416, 0.6854], ["B", 0.0124, 0.014, 0.5076], ["O", 0.2101, 0.9901, 0.9527], ["O", 0.6342, 0.1231, 0.9932], ["B", 0.3233, 0.0092, 0.6976], ["O", 0.2402, 0.6304, 0.6416], ["O", 0.4962, 0.3097, 0.4773], ["O", 0.9746, 0.8888, 0.7728], ["O", 0.8726, 0.1576, 0.75], ["B", 0.0111, 0.0304, 0.6537], ["O", 0.2457, 0.3997, 0.8605], ["Dy", 0.1976, 0.3177, 0.926], ["B", 0.7087, 0.9691, 0.7397], ["B", 0.1428, 0.6087, 0.6179], ["O", 0.2853, 0.3275, 0.6636], ["O", 0.4092, 0.9236, 0.6853], ["Dy", 0.8771, 0.2187, 0.8721], ["B", 0.3722, 0.1111, 0.7997], ["O", 0.8567, 0.6322, 0.8204], ["Dy", 0.7592, 0.8061, 0.9227], ["B", 0.5892, 0.4445, 0.5826], ["O", 0.0562, 0.2113, 0.9659], ["O", 0.9447, 0.7924, 0.7085], ["O", 0.0825, 0.4904, 0.6274], ["O", 0.6926, 0.4018, 0.5666], ["O", 0.9617, 0.1439, 0.8148], ["O", 0.4653, 0.9698, 0.4614], ["O", 0.1213, 0.262, 0.747], ["B", 0.7664, 0.5941, 0.8432], ["O", 0.4934, 0.4954, 0.6929], ["B", 0.4617, 0.2759, 0.7514], ["O", 0.1266, 0.6247, 0.9895], ["O", 0.4726, 0.2411, 0.9511], ["O", 0.9886, 0.4637, 0.4749], ["Dy", 0.2767, 0.988, 0.4718], ["Dy", 0.8315, 0.4033, 0.5176], ["B", 0.3255, 0.4975, 0.8412], ["B", 0.0768, 0.1891, 0.603], ["O", 0.9146, 0.6437, 0.5299], ["O", 0.2784, 0.4476, 0.9649], ["Dy", 0.0073, 0.0002, 0.9618], ["O", 0.6665, 0.1623, 0.8687], ["O", 0.7454, 0.7475, 0.5585], ["B", 0.3344, 0.2256, 0.6819], ["O", 0.642, 0.1158, 0.4363], ["Dy", 0.0923, 0.0644, 0.7602], ["O", 0.0863, 0.3792, 0.8083], ["B", 0.1269, 0.368, 0.7683], ["O", 0.2963, 0.2155, 0.4631], ["O", 0.7657, 0.6062, 0.8875], ["O", 0.5092, 0.6766, 0.8544], ["O", 0.0928, 0.6762, 0.5865], ["O", 0.4964, 0.0683, 0.9024], ["O", 0.9762, 0.0478, 0.8976], ["Dy", 0.9274, 0.8031, 0.5795], ["O", 0.3168, 0.1749, 0.9053], ["O", 0.4707, 0.8499, 0.7519], ["O", 0.1711, 0.2075, 0.5768], ["O", 0.5481, 0.5413, 0.464], ["O", 0.8023, 0.9685, 0.9663], ["B", 0.7585, 0.4952, 0.9105], ["O", 0.3933, 0.8689, 0.987], ["O", 0.308, 0.1097, 0.6701], ["O", 0.6023, 0.7469, 0.9623], ["O", 0.0491, 0.0052, 0.4653], ["B", 0.3853, 0.7022, 0.8661], ["O", 0.738, 0.048, 0.7077], ["O", 0.3086, 0.5027, 0.7974], ["Dy", 0.2906, 0.9891, 0.8709], ["O", 0.4684, 0.3921, 0.5741], ["Dy", 0.6139, 0.3192, 0.8279], ["O", 0.1045, 0.925, 0.8528], ["B", 0.8761, 0.1979, 0.7905], ["O", 0.0286, 0.0911, 0.6889], ["B", 0.8984, 0.8505, 0.7423], ["B", 0.1281, 0.369, 0.8475], ["B", 0.5079, 0.9472, 0.7743], ["B", 0.5399, 0.5623, 0.8433], ["O", 0.6578, 0.5332, 0.8288], ["B", 0.7915, 0.3822, 0.7054], ["B", 0.7857, 0.1593, 0.7185], ["O", 0.3642, 0.411, 0.4251], ["O", 0.2522, 0.0496, 0.5326], ["Dy", 0.1054, 0.5719, 0.5238], ["O", 0.7487, 0.5209, 0.9524], ["O", 0.9178, 0.8438, 0.876], ["O", 0.6999, 0.4741, 0.7108], ["O", 0.8435, 0.7319, 0.6458], ["O", 0.8834, 0.3658, 0.991], ["O", 0.959, 0.9113, 0.6467], ["O", 0.9076, 0.4117, 0.702], ["B", 0.1627, 0.1257, 0.5435], ["O", 0.0404, 0.076, 0.615], ["O", 0.5541, 0.7625, 0.6898], ["B", 0.3765, 0.2852, 0.4881], ["O", 0.7161, 0.5824, 0.508], ["O", 0.4063, 0.2379, 0.7174], ["O", 0.1313, 0.6127, 0.4447], ["O", 0.1598, 0.4723, 0.7465], ["O", 0.6744, 0.9494, 0.8894], ["O", 0.743, 0.2643, 0.7016], ["O", 0.8685, 0.8663, 0.4374], ["B", 0.9962, 0.9406, 0.8744], ["B", 0.4773, 0.8422, 0.7081], ["O", 0.0175, 0.2919, 0.6197], ["O", 0.0063, 0.4241, 0.5598], ["Dy", 0.668, 0.6353, 0.6625], ["O", 0.4631, 0.4612, 0.8466], ["O", 0.9661, 0.9222, 0.5289], ["O", 0.5503, 0.3681, 0.7528], ["O", 0.7605, 0.3849, 0.8923], ["O", 0.9639, 0.794, 0.9614], ["O", 0.2831, 0.5045, 0.5648], ["O", 0.2591, 0.0038, 0.7327], ["Dy", 0.3776, 0.4929, 0.6349], ["B", 0.0349, 0.4072, 0.5993], ["B", 0.9122, 0.8107, 0.6682], ["O", 0.4352, 0.9998, 0.8057], ["B", 0.7902, 0.6669, 0.5318], ["O", 0.303, 0.6078, 0.864], ["O", 0.0458, 0.1256, 0.5255], ["O", 0.3564, 0.8138, 0.8791], ["B", 0.6442, 0.6158, 0.4744], ["O", 0.7973, 0.2817, 0.8073], ["O", 0.7841, 0.2907, 0.467], ["O", 0.578, 0.5339, 0.6134]]}, "structure_after_r2scan": {"lattice_angstrom": [[10.88, 0.0, 0.0], [0.0, 10.88, 0.0], [0.0, 0.0, 32.311]], "sites_fractional": [["Si", 0.9745, 0.9617, 0.4196], ["Si", 0.2795, 0.2717, 0.4144], ["Si", 0.0237, 0.5048, 0.4249], ["Si", 0.2368, 0.7123, 0.425], ["Si", 0.5239, 0.0167, 0.4183], ["Si", 0.7354, 0.2133, 0.4208], ["Si", 0.4965, 0.4285, 0.4338], ["Si", 0.7619, 0.771, 0.4153], ["Si", 0.1202, 0.3698, 0.3786], ["Si", 0.3839, 0.1245, 0.3754], ["Si", 0.1298, 0.8604, 0.3817], ["Si", 0.3948, 0.6116, 0.3845], ["Si", 0.6285, 0.3608, 0.3814], ["Si", 0.8794, 0.1142, 0.3791], ["Si", 0.6221, 0.8753, 0.3747], ["Si", 0.8783, 0.6173, 0.3825], ["Si", 0.9973, 0.2456, 0.3368], ["Si", 0.2478, 0.9966, 0.3378], ["Si", 0.9985, 0.7448, 0.3375], ["Si", 0.2544, 0.5048, 0.3388], ["Si", 0.5035, 0.2525, 0.3348], ["Si", 0.7502, 0.9999, 0.3352], ["Si", 0.4924, 0.7455, 0.3371], ["Si", 0.7482, 0.497, 0.3393], ["Si", 0.125, 0.125, 0.2946], ["Si", 0.375, 0.375, 0.2946], ["Si", 0.125, 0.625, 0.2946], ["Si", 0.375, 0.875, 0.2946], ["Si", 0.625, 0.125, 0.2946], ["Si", 0.875, 0.375, 0.2946], ["Si", 0.625, 0.625, 0.2946], ["Si", 0.875, 0.875, 0.2946], ["Si", 0.0, 0.0, 0.2525], ["Si", 0.25, 0.25, 0.2525], ["Si", 0.0, 0.5, 0.2525], ["Si", 0.25, 0.75, 0.2525], ["Si", 0.5, 0.0, 0.2525], ["Si", 0.75, 0.25, 0.2525], ["Si", 0.5, 0.5, 0.2525], ["Si", 0.75, 0.75, 0.2525], ["Si", 0.125, 0.375, 0.2104], ["Si", 0.375, 0.125, 0.2104], ["Si", 0.125, 0.875, 0.2104], ["Si", 0.375, 0.625, 0.2104], ["Si", 0.625, 0.375, 0.2104], ["Si", 0.875, 0.125, 0.2104], ["Si", 0.625, 0.875, 0.2104], ["Si", 0.875, 0.625, 0.2104], ["Si", 0.0, 0.25, 0.1684], ["Si", 0.25, 0.0, 0.1684], ["Si", 0.0, 0.75, 0.1684], ["Si", 0.25, 0.5, 0.1684], ["Si", 0.5, 0.25, 0.1684], ["Si", 0.75, 0.0, 0.1684], ["Si", 0.5, 0.75, 0.1684], ["Si", 0.75, 0.5, 0.1684], ["Si", 0.125, 0.125, 0.1263], ["Si", 0.375, 0.375, 0.1263], ["Si", 0.125, 0.625, 0.1263], ["Si", 0.375, 0.875, 0.1263], ["Si", 0.625, 0.125, 0.1263], ["Si", 0.875, 0.375, 0.1263], ["Si", 0.625, 0.625, 0.1263], ["Si", 0.875, 0.875, 0.1263], ["Si", 0.0047, 0.9971, 0.0841], ["Si", 0.251, 0.2484, 0.0824], ["Si", 0.9969, 0.5026, 0.085], ["Si", 0.2561, 0.7467, 0.0838], ["Si", 0.4948, 0.0043, 0.0846], ["Si", 0.7465, 0.2548, 0.0841], ["Si", 0.4997, 0.5013, 0.082], ["Si", 0.7509, 0.7491, 0.0838], ["Si", 0.129, 0.3852, 0.0439], ["Si", 0.3707, 0.1208, 0.0372], ["Si", 0.1294, 0.8694, 0.0414], ["Si", 0.3854, 0.6331, 0.0384], ["Si", 0.6235, 0.3774, 0.0379], ["Si", 0.8797, 0.1286, 0.0451], ["Si", 0.6244, 0.88, 0.0458], ["Si", 0.8737, 0.6239, 0.0402], ["Si", 0.9864, 0.2752, 0.0049], ["Si", 0.2765, 0.9614, 0.9951], ["Si", 0.0186, 0.7274, 0.9988], ["Si", 0.2319, 0.5303, 0.0011], ["Si", 0.5244, 0.2238, 0.9984], ["Si", 0.7313, 0.022, 0.0061], ["Si", 0.5036, 0.7778, 0.9972], ["Si", 0.7776, 0.4746, 0.9975], ["O", 0.7791, 0.8964, 0.7195], ["B", 0.5767, 0.4633, 0.7171], ["O", 0.6295, 0.0258, 0.7519], ["O", 0.3263, 0.3414, 0.5187], ["Dy", 0.9966, 0.7754, 0.8143], ["O", 0.301, 0.1184, 0.8252], ["B", 0.6094, 0.063, 0.8874], ["B", 0.2052, 0.5669, 0.7817], ["B", 0.3619, 0.4165, 0.5505], ["O", 0.4657, 0.2253, 0.7892], ["O", 0.0513, 0.3239, 0.871], ["O", 0.1398, 0.6636, 0.7918], ["O", 0.671, 0.7153, 0.4517], ["O", 0.2496, 0.772, 0.4717], ["B", 0.4271, 0.1798, 0.9219], ["Dy", 0.0992, 0.4461, 0.6821], ["B", 0.995, 0.0377, 0.5043], ["O", 0.2032, 0.9859, 0.9515], ["O", 0.6334, 0.1239, 0.9895], ["B", 0.3096, 0.0347, 0.6915], ["O", 0.2105, 0.6119, 0.6421], ["O", 0.4899, 0.3108, 0.4701], ["O", 0.9633, 0.8982, 0.7611], ["O", 0.8667, 0.1865, 0.7453], ["B", 0.9972, 0.0237, 0.6497], ["O", 0.2425, 0.4108, 0.8606], ["Dy", 0.1823, 0.3323, 0.9266], ["B", 0.7171, 0.0042, 0.7225], ["B", 0.1214, 0.621, 0.6126], ["O", 0.287, 0.363, 0.6635], ["O", 0.379, 0.9425, 0.6733], ["Dy", 0.8765, 0.2152, 0.8709], ["B", 0.3958, 0.1121, 0.8001], ["O", 0.8461, 0.6447, 0.8168], ["Dy", 0.7521, 0.8103, 0.923], ["B", 0.594, 0.4472, 0.5787], ["O", 0.0455, 0.214, 0.9625], ["O", 0.9498, 0.7882, 0.6969], ["O", 0.0275, 0.5293, 0.6208], ["O", 0.6911, 0.4035, 0.5595], ["O", 0.9464, 0.1415, 0.8102], ["O", 0.4481, 0.9669, 0.4573], ["O", 0.1104, 0.2864, 0.7307], ["B", 0.7626, 0.6016, 0.8416], ["O", 0.4999, 0.5071, 0.689], ["B", 0.4624, 0.2929, 0.7525], ["O", 0.1234, 0.6265, 0.9853], ["O", 0.4823, 0.2555, 0.9503], ["O", 0.9941, 0.4552, 0.4718], ["Dy", 0.2624, 0.9731, 0.4734], ["Dy", 0.8399, 0.3779, 0.5129], ["B", 0.3244, 0.5092, 0.8437], ["B", 0.0738, 0.2094, 0.6057], ["O", 0.9432, 0.67, 0.5156], ["O", 0.2808, 0.4601, 0.9607], ["Dy", 0.0001, 0.0033, 0.9645], ["O", 0.6688, 0.1614, 0.8687], ["O", 0.7576, 0.7278, 0.5464], ["B", 0.3247, 0.2594, 0.6842], ["O", 0.6355, 0.107, 0.4331], ["Dy", 0.0721, 0.084, 0.7498], ["O", 0.1213, 0.3386, 0.8017], ["B", 0.1345, 0.3676, 0.7611], ["O", 0.2906, 0.2094, 0.4628], ["O", 0.7679, 0.6086, 0.8855], ["O", 0.5083, 0.6873, 0.8526], ["O", 0.1038, 0.693, 0.5793], ["O", 0.4846, 0.0887, 0.8994], ["O", 0.9715, 0.0487, 0.8984], ["Dy", 0.9254, 0.8082, 0.5691], ["O", 0.3049, 0.1873, 0.9142], ["O", 0.4956, 0.8682, 0.7302], ["O", 0.1589, 0.2165, 0.5755], ["O", 0.5592, 0.53, 0.4659], ["O", 0.7976, 0.9676, 0.9652], ["B", 0.7562, 0.4984, 0.9089], ["O", 0.3905, 0.8708, 0.9831], ["O", 0.3079, 0.1456, 0.6686], ["O", 0.5943, 0.7448, 0.9599], ["O", 0.0394, 0.0164, 0.4633], ["B", 0.3856, 0.7154, 0.8657], ["O", 0.739, 0.0987, 0.6951], ["O", 0.3071, 0.5186, 0.7996], ["Dy", 0.2709, 0.9977, 0.8807], ["O", 0.4691, 0.3976, 0.5738], ["Dy", 0.6138, 0.3266, 0.8336], ["O", 0.0942, 0.9283, 0.8519], ["B", 0.8646, 0.2079, 0.7878], ["O", 0.0021, 0.049, 0.6894], ["B", 0.9018, 0.8655, 0.7265], ["B", 0.1386, 0.3599, 0.8429], ["B", 0.5197, 0.9641, 0.756], ["B", 0.5373, 0.5711, 0.8434], ["O", 0.6536, 0.54, 0.8281], ["B", 0.8007, 0.4306, 0.7053], ["B", 0.7898, 0.2019, 0.7114], ["O", 0.3452, 0.4072, 0.425], ["O", 0.22, 0.0475, 0.532], ["Dy", 0.1163, 0.5739, 0.5156], ["O", 0.7458, 0.5231, 0.9504], ["O", 0.9009, 0.8535, 0.8718], ["O", 0.6995, 0.5096, 0.7135], ["O", 0.8323, 0.7352, 0.6359], ["O", 0.8818, 0.3696, 0.9869], ["O", 0.9538, 0.9088, 0.6345], ["O", 0.9125, 0.4727, 0.7016], ["B", 0.142, 0.1365, 0.5423], ["O", 0.0284, 0.0999, 0.6177], ["O", 0.5064, 0.7647, 0.6656], ["B", 0.3756, 0.2854, 0.4847], ["O", 0.757, 0.5667, 0.4949], ["O", 0.3815, 0.2686, 0.7228], ["O", 0.1345, 0.6031, 0.4396], ["O", 0.1617, 0.4877, 0.7483], ["O", 0.6549, 0.9522, 0.8923], ["O", 0.7623, 0.3124, 0.6954], ["O", 0.8649, 0.8673, 0.4347], ["B", 0.9866, 0.9436, 0.874], ["B", 0.4579, 0.8565, 0.689], ["O", 0.028, 0.3203, 0.6219], ["O", 0.0038, 0.4291, 0.5555], ["Dy", 0.6593, 0.6488, 0.6585], ["O", 0.4608, 0.4705, 0.8479], ["O", 0.9375, 0.9536, 0.5262], ["O", 0.5537, 0.3823, 0.75], ["O", 0.7553, 0.3884, 0.8894], ["O", 0.9609, 0.7962, 0.9587], ["O", 0.2847, 0.5066, 0.5632], ["O", 0.2455, 0.0251, 0.7265], ["Dy", 0.3844, 0.5138, 0.6305], ["B", 0.0176, 0.4251, 0.5962], ["B", 0.9086, 0.8087, 0.6573], ["O", 0.4417, 0.0026, 0.7862], ["B", 0.8172, 0.6604, 0.5188], ["O", 0.3045, 0.6192, 0.8664], ["O", 0.0289, 0.1512, 0.5216], ["O", 0.3577, 0.83, 0.8753], ["B", 0.6579, 0.6043, 0.4701], ["O", 0.7896, 0.2894, 0.8068], ["O", 0.7883, 0.272, 0.4628], ["O", 0.5889, 0.5388, 0.609]]}, "definitions": "The barrier for holes is the channel's valence edge less the insulator's, and that for electrons is the insulator's conduction edge less the channel's. By our own rule, the glass's valence edge passes over one filled level for every 20 anions, which in oxides usually puts it 0.2 to 0.7 eV under the highest, and with nitrogen can put it further. Its conduction edge passes over up to as many empty levels that are spread over fewer than ten atoms.", "run_times": ["r²SCAN and HSE06 on the channel's crystal in our DFT code (8 atoms): 26 s on 16 vCPUs (Intel Xeon).", "melt, quench and vibrations of the glass with PET-MAD, 6 runs (125 atoms): 1,876 to 4,051 s each on 4 vCPUs (AMD EPYC, Intel Xeon).", "r²SCAN relaxation of the glass in our DFT code, 6 runs (125 atoms): 214 to 1,326 s each on 16 vCPUs (AMD EPYC, Intel Xeon).", "levels of the glass in our DFT code, once with HSE06 and twice with dielectric-dependent PBE0, 6 runs (125 atoms): 291 to 507 s each on 16 vCPUs (AMD EPYC, Intel Xeon).", "melt and quench of the insulator on the channel with PET-MAD, 10 runs (229 atoms): 967 to 2,724 s each on 16 vCPUs (AMD EPYC, Intel Xeon).", "r²SCAN relaxation of the stack in our DFT code, 10 runs (229 atoms): 106 to 432 s each on 16 vCPUs (AMD EPYC, Intel Xeon)."]}